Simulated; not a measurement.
{"formula": "Hf2ON2", "space_group": "P1", "property": "piezoelectric response", "method": {"name": "r²SCAN, from the Berry phases and stresses of strained cells, the Born charges and the vibrations at Γ, at 0 K", "program": "dft", "known_error": "In our tests of r²SCAN on three crystals like wurtzite, d₃₃ was 2 to 20% from the measured one, and a soft crystal's coefficients, or those whose electrons' and atoms' parts largely cancel, can be much further off."}, "notes": ["The coefficients are the independent ones of one domain, in Voigt's notation, with x along a and y in the plane of a and b. e is for a held strain, and d for a free crystal. Both change sign in the inverted crystal.", "The values leave out spin–orbit coupling.", "The remaining notes are on the crystal's structure and ground state.", "The gap in r²SCAN is typically 20 to 30% too narrow, by our tests."], "structure": {"cell": {"a": 8.683, "b": 8.705, "c": 8.712, "alpha": 109.57, "beta": 109.33, "gamma": 109.35}, "sites": [["Hf", "1a", 0, 0, 0], ["Hf", "1a", 0.0003, 0.4916, 0.4921], ["Hf", "1a", 0.0369, 0.7438, 0.2164], ["Hf", "1a", 0.2193, 0.9604, 0.6694], ["Hf", "1a", 0.2466, 0.1957, 0.4626], ["Hf", "1a", 0.2621, 0.709, 0.9718], ["Hf", "1a", 0.2957, 0.469, 0.247], ["Hf", "1a", 0.4788, 0.6843, 0.717], ["Hf", "1a", 0.5048, 0.4331, 0.934], ["Hf", "1a", 0.5065, 0.9269, 0.4266], ["Hf", "1a", 0.5469, 0.2432, 0.2115], ["Hf", "1a", 0.7193, 0.9617, 0.1769], ["Hf", "1a", 0.7478, 0.7153, 0.4523], ["Hf", "1a", 0.7673, 0.216, 0.962], ["Hf", "1a", 0.79, 0.4543, 0.7489], ["Hf", "1a", 0.9704, 0.184, 0.7107], ["O", "1a", 0.0179, 0.7496, 0.9455], ["O", "1a", 0.2104, 0.4401, 0.4549], ["O", "1a", 0.2755, 0.7613, 0.7341], ["O", "1a", 0.2937, 0.2071, 0.2332], ["O", "1a", 0.4782, 0.1553, 0.9281], ["O", "1a", 0.5274, 0.4521, 0.6781], ["O", "1a", 0.7383, 0.4704, 0.4967], ["O", "1a", 0.9931, 0.9317, 0.7363], ["N", "1a", 0.026, 0.4436, 0.721], ["N", "1a", 0.0301, 0.253, 0.9959], ["N", "1a", 0.2245, 0.2214, 0.703], ["N", "1a", 0.2389, 0.6622, 0.1839], ["N", "1a", 0.3023, 0.9864, 0.4774], ["N", "1a", 0.4758, 0.9847, 0.1961], ["N", "1a", 0.4913, 0.6747, 0.9689], ["N", "1a", 0.5161, 0.479, 0.1885], ["N", "1a", 0.5269, 0.72, 0.5061], ["N", "1a", 0.7078, 0.1802, 0.6895], ["N", "1a", 0.7224, 0.9386, 0.9143], ["N", "1a", 0.7707, 0.95, 0.4288], ["N", "1a", 0.7838, 0.4858, 0.0023], ["N", "1a", 0.8016, 0.2511, 0.2367], ["N", "1a", 0.9848, 0.6998, 0.4229], ["N", "1a", 0.9875, 0.9756, 0.2339]], "relaxed_in": "r²SCAN", "starting_structure": "a calculated one from the Materials Project"}, "values": {"largest_longitudinal_e_C_per_m2": 0.28, "largest_longitudinal_d_pC_per_N": 1.2, "largest_shear_d_pC_per_N": 2.2, "size_of_hydrostatic_d_pC_per_N": 0.3, "largest_longitudinal_g_mV_m_per_N": 5.4, "largest_thickness_coupling_k2_percent": 0.1, "largest_shear_thickness_coupling_k2_percent": 0.2, "largest_clamped_film_e31f_C_per_m2": 0.29, "largest_harvesting_figure_GPa": 0.37, "e_C_per_m2": {"e11": 0.23, "e12": -0.11, "e13": -0.01, "e14": 0.02, "e15": 0.01, "e16": 0.08, "e21": -0.01, "e22": -0.01, "e23": -0.1, "e24": -0.04, "e25": 0.01, "e26": -0.07, "e31": -0.13, "e32": 0.03, "e33": 0.12, "e34": -0.2, "e35": -0.06, "e36": 0.01}, "d_pC_per_N": {"d11": 1.0, "d12": -0.6, "d13": -0.2, "d14": 0.2, "d15": 0.1, "d16": 0.7, "d21": 0.1, "d22": 0.1, "d23": -0.3, "d24": -0.3, "d25": 0.1, "d26": -0.6, "d31": -0.6, "d32": 0.1, "d33": 0.5, "d34": -1.8, "d35": -0.5, "d36": 0.0}}, "ground_state": {"method": "r²SCAN", "program": "dft", "energy_above_hull_meV_per_atom": 1, "magnetic_order": "none"}, "notes_on_the_results": {"notes": ["Elastic constants, with the atoms free and no field: C₁₁ = 369, C₁₂ = 153, C₁₃ = 146, C₂₂ = 375, C₂₃ = 157, C₃₃ = 375, C₄₄ = 109, C₅₅ = 105 and C₆₆ = 106 GPa, among others.", "The longitudinal e is largest in size along (x, y, z) = (−0.15, −0.47, 0.87), at +0.28 C/m². Of that, −0.17 comes from the electrons with the atoms held, and +0.45 from the atoms' shifts.", "A plate's most nearly longitudinal thickness vibration has a coupling k² of up to 0.1%, with the plate's normal along (x, y, z) = (−0.13, −0.47, 0.87). Along it, the static permittivity with the cell held is 24.3, and the stiffness against stretching is 375 GPa. A shear thickness vibration's k² is up to 0.2%, with the normal along (x, y, z) = (−0.72, −0.34, 0.61). Its motion is along (x, y, z) = (0.71, −0.38, 0.60), with an e of 0.23 C/m² in size and a stiffness at zero field of 111 GPa. The static permittivity along that normal is 25.1.", "In a film that its substrate holds in the plane, the transverse coefficient e₃₁,f, which is the charge on its faces for a stretch in the plane, is up to 0.29 C/m² in size, with the film's normal along (x, y, z) = (−0.30, −0.30, 0.91). With that normal, e₃₁,f is −0.29 C/m² for a stretch along (x, y, z) = (0.91, 0.21, 0.36), against −0.11 for one across that. Of the −0.29, +0.17 comes from the electrons with the atoms held, and −0.46 from the atoms' shifts. The harvesting figure e₃₁,f²/ε is up to 0.37 GPa, with the normal along (x, y, z) = (−0.29, −0.29, 0.91), where the film's relative permittivity is 24.7.", "In size, the largest longitudinal d is 1.2 pC/N, along (x, y, z) = (−0.16, −0.46, 0.87). The largest voltage coefficient g of a plate with electrodes on its faces, which is d over the free crystal's permittivity, both along its normal, is 5.4 mV m/N, along (x, y, z) = (−0.14, −0.46, 0.87). The largest shear coefficient of any cut is 2.2 pC/N in size, with the field along (x, y, z) = (−0.55, 0.40, 0.73), and the shear in the plane normal to the field. The hydrostatic coefficient, which is the polarisation that an equal pressure on all sides gives, is 0.3 pC/N in size."]}, "run_times": {"this_property": ["r²SCAN DFPT Γ-point phonons, permittivity and Born charges with their ground state (40 atoms, 3×3×3 k-mesh, further k-points of its own for the field's response): 23 min on 16 vCPUs (Intel Xeon).", "r²SCAN single point with Berry-phase polarisation, 13 runs (40 atoms, 3×3×3 k-mesh): 36 to 72 s each on 16 vCPUs (Intel Xeon), summing to 10 min.", "Together these used 9.0 vCPU-hours."]}}